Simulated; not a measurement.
{"formula": "C9H12F9OP", "space_group": "R3c", "property": "electric field gradients and quadrupole couplings", "method": {"name": "r²SCAN+rVV10", "program": "dft", "known_error": "In our tests on 74 crystals, 83 quadrupole couplings of various elements lay typically 10% from the measured ones, and within 25% four times in five, though small ones can be far off."}, "notes": ["The gradients are for atoms at rest. Vzz is the tensor's principal value of largest size. A coupling is the size of eQVzz/h, for the isotope's tabulated quadrupole moment Q (Stone, IAEA, INDC(NDS)-0833, 2021). A site's number counts its element's sites in the structure's order.", "Our tests had no ²H. Where water or a CH₃, NH₃ or NH₄ group turns, a measured coupling is an average, and can be far smaller.", "The remaining notes are on the crystal's structure and ground state.", "In a crystal of molecules, the gap in r²SCAN+rVV10 was typically 35 to 45% narrower than by G₀W₀ in our tests."], "caution": "The crystal's structure or ground state is in some doubt; see the notes after the results.", "structure": {"cell": {"a": 14.804, "c": 9.759}, "sites": [["C", "18b", 0.0058, 0.115, 0], ["C", "18b", 0.0244, 0.447, 0.6531], ["C", "18b", 0.0844, 0.2138, 0.9253], ["H", "18b", 0.024, 0.1162, 0.1087], ["H", "18b", 0.0624, 0.2257, 0.4305], ["H", "18b", 0.0642, 0.2113, 0.8172], ["H", "18b", 0.1777, 0.0721, 0.993], ["P", "6a", 0, 0, 0.4269], ["O", "6a", 0, 0, 0.2737], ["F", "18b", 0.0125, 0.4622, 0.7871], ["F", "18b", 0.0263, 0.3569, 0.6462], ["F", "18b", 0.1606, 0.3971, 0.9227]], "relaxed_in": "r²SCAN+rVV10", "starting_structure": "a measured one from the Crystallography Open Database"}, "values": {"sites": {"C1": {"Vzz_1e21_V_per_m2": 1.13, "asymmetry": 0.54}, "C2": {"Vzz_1e21_V_per_m2": -4.5, "asymmetry": 0.01}, "C3": {"Vzz_1e21_V_per_m2": 1.21, "asymmetry": 0.75}, "H1": {"Vzz_1e21_V_per_m2": 2.63, "asymmetry": 0.03, "isotope": "2H", "quadrupole_coupling_size_MHz": 0.182, "highest_NQR_line_MHz": 0.138}, "H2": {"Vzz_1e21_V_per_m2": 2.73, "asymmetry": 0.05, "isotope": "2H", "quadrupole_coupling_size_MHz": 0.189, "highest_NQR_line_MHz": 0.144}, "H3": {"Vzz_1e21_V_per_m2": 2.72, "asymmetry": 0.03, "isotope": "2H", "quadrupole_coupling_size_MHz": 0.188, "highest_NQR_line_MHz": 0.142}, "H4": {"Vzz_1e21_V_per_m2": 2.75, "asymmetry": 0.05, "isotope": "2H", "quadrupole_coupling_size_MHz": 0.19, "highest_NQR_line_MHz": 0.145}, "P": {"Vzz_1e21_V_per_m2": -0.5, "asymmetry": 0.0}, "O": {"Vzz_1e21_V_per_m2": 7.83, "asymmetry": 0.0, "Vzz_axis": "along c (towards a neighbouring P)", "isotope": "17O", "quadrupole_coupling_size_MHz": 4.85, "highest_NQR_line_MHz": 1.45}, "F1": {"Vzz_1e21_V_per_m2": 26.9, "asymmetry": 0.03}, "F2": {"Vzz_1e21_V_per_m2": 27.1, "asymmetry": 0.03}, "F3": {"Vzz_1e21_V_per_m2": 27.1, "asymmetry": 0.04}}}, "ground_state": {"method": "r²SCAN+rVV10", "program": "dft", "energy_above_hull_meV_per_atom": 212, "magnetic_order": "none"}, "notes_on_the_results": {"notes": ["By Löwdin's projections, O's p orbital along the axis of Vzz holds 1.55 electrons, and the two across it 1.77 each on average. These counts move charge from anions to cations, so they compare only between sites with like neighbours, and to about 0.03 electron. In our tests such counts followed large changes of a gradient, but not always those of about 10%.", "The remaining notes are on the crystal's structure and ground state.", "The crystal's relaxation moved far from the starting structure.", "Its volume ends 10% smaller than in the measured structure from which it began. The calculation leaves out thermal and zero-point expansion."]}, "run_times": {"this_property": ["r²SCAN+rVV10 single point with electric field gradients (64 atoms, 4×4×4 k-mesh): 12 s on 16 vCPUs (AMD EPYC).", "r²SCAN+rVV10 single point (64 atoms, 4×4×4 k-mesh): 24 s on 16 vCPUs (AMD EPYC).", "Together these used 9.6 vCPU-minutes."]}}